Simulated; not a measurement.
{"formula": "PdRhIrO6", "space_group": "P-31c", "property": "Mössbauer parameters", "of": {"nucleus": "193Ir"}, "method": {"name": "r²SCAN", "program": "dft", "known_error": "These runs use the DFT code's usual PAW data, as the ground state did."}, "notes": ["The hyperfine field rests on the calculated magnetic order, leaves out its orbital and dipolar parts, which can be as large, and isn't given as a value. It has hardly been tested at this nucleus, and may be several times off.", "Spin–orbit coupling is left out, which can move the gradients at and beside Ir. In our tests it moved some heavy elements' by next to nothing, and Bi's in Bi₂Se₃ by over half.", "The gradients are those of the magnetic state, whose order, uneven filling of the orbitals or slight distortion can give a site a gradient or an asymmetry that the structure's symmetry forbids.", "The gradient at Ir depends on how its open d shell is filled, which spin–orbit coupling, left out here, can change. In our tests on four salts of Fe with nearly degenerate d orbitals, the splittings were mostly 1.6 to 3 times too large.", "The remaining notes are on the crystal's structure and ground state.", "Without a U, r²SCAN can turn an insulating oxide or halide with moments into a metal.", "The magnetic orders were compared without spin–orbit coupling, which is strong on Rh and Ir, and can change which is lowest.", "r²SCAN can give a metal moments that are too large, or that the real one lacks, and can choose the wrong order."], "values": {"sites": {"Ir": {"isomer_shift_mm_per_s": -0.11, "quadrupole_splitting_mm_per_s": 1.41, "Vzz_1e21_V_per_m2": 9.13, "asymmetry": 0, "Vzz_axis": "along c", "contact_hyperfine_field_T": null}}}, "structure": {"cell": {"a": 5.067, "c": 8.633}, "sites": [["Pd", "2b", 0, 0, 0], ["Rh", "2c", "1/3", "2/3", 0.25], ["Ir", "2d", "2/3", "1/3", 0.25], ["O", "12i", 0.0036, 0.3563, 0.6248]], "relaxed_in": "r²SCAN", "starting_structure": "a calculated one from the Alexandria database"}, "ground_state": {"method": "r²SCAN", "program": "dft", "energy_above_hull_meV_per_atom": 110, "magnetic_order": "ferromagnetic"}, "notes_on_the_results": {"notes": ["The parameters are for atoms at rest. Velocities are for the γ ray of 73 keV. The splitting has the sign of eQVzz, for the ground level's tabulated quadrupole moment Q of +751 mb (Stone, IAEA, INDC(NDS)-0833, 2021).", "At Ir the calculation gives a contact hyperfine field of −43.3 T, counted as positive along the crystal's net spin moment.", "By Löwdin's projections in the DFT code, Ir's d orbitals hold 6.82 electrons, and dxy + dx²−y² − (dxz + dyz)/2 − dz² is +0.09, with z along the axis of Vzz. These counts move charge from anions to cations, so they compare only between sites with like neighbours, and to about 0.03 electron. A positive imbalance makes Vzz more positive, but uneven p orbitals, which aren't counted, often outweigh it.", "The isomer shift is against Ir metal, from the density at the nucleus by a straight line that is fitted to the measured shifts of 7 sites. So few sites make the known error itself unsure, and five of them are complex ions, which we calculated in salts of our own choice.", "The remaining notes are on the crystal's structure and ground state.", "The Pd, Rh and Ir ions lie on a symmetry axis and, by a rough count from the net moment, may have their d level partly filled, and no run started from a Jahn–Teller distortion that alternates from ion to ion. So r²SCAN could have missed a gap that needs such a distortion, or an order of the orbitals or charges.", "Spin–orbit coupling takes the ground state's density of states at the Fermi level from 0.24 to 0.37 per eV per atom."]}, "run_times": {"this_property": ["r²SCAN single point with electric field gradients (18 atoms, 1,296 k-points, spin-polarised): 82 s on 16 vCPUs (Intel Xeon).", "r²SCAN single point with electric field gradients on a coarser k-mesh as a check (18 atoms, 600 k-points, spin-polarised): 2.0 min on 4 vCPUs (Intel Xeon).", "r²SCAN single point (18 atoms, 600 k-points, spin-polarised): 42 s on 16 vCPUs (Intel Xeon).", "Together these used 41 vCPU-minutes."]}}